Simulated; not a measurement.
{"formula": "CdZnTe2", "space_group": "I-42d", "property": "point defect", "of": {"defect": "N on Te's site"}, "method": {"name": "HSE06 supercell at one k-point, with the atoms held where r²SCAN+rVV10 left them after a search in PBEsol, and corrected for its size", "program": "VASP 6.6.1, with our DFT code for the band gap and the permittivities, and pydefect 0.10.1 for the correction", "known_error": "Only two deep acceptors' levels were checked, which were 0.06 and 0.13 eV deeper than measured."}, "notes": ["Charges from +1 to −1 were calculated, in a supercell of 48 atoms whose images lie 11.8 Å apart. There, at one mean-value k-point, away from Γ, VASP relaxed eight defect structures with PBEsol, and then, with r²SCAN+rVV10, the best at each charge that the defect held. A relaxation stops, often at its first step in the second functional, once it is predicted to gain under 4 meV more in the first or 8 meV in the second, and that gain is counted. One that runs out of steps may have up to 50 meV left. The size correction (after Kumagai and Oba) uses a static permittivity of 10.4 to 10.6 by axis.", "Only the nearest neighbours are listed, so longer bonds may be left out.", "A shallow level's depth isn't the hybrid's own, since the model takes its mass and permittivity from the study in r²SCAN.", "The remaining notes are on the crystal's structure and ground state.", "Only estimates put some other structures of this formula higher, so one may still be lower. They rest partly on a stored DFT result in VASP's r²SCAN+rVV10, shifted by a fit to the scale of our DFT code's r²SCAN+rVV10, and partly on a structure that a learned potential relaxed, and DFT didn't.", "The gap in r²SCAN+rVV10 is typically 20 to 30% too narrow, by our tests.", "With spin–orbit coupling a gap in r²SCAN+rVV10 is usually too narrow, so it needn't be nearer the real one than the gap without."], "values": {"host_band_gap_eV": 1.88, "stable_charges": [0, -1], "transition_levels": [{"charges": "0/-1", "above_valence_band_eV": 0.05, "below_conduction_band_eV": 1.83, "kind": "shallow acceptor"}]}, "structure": {"cell": {"a": 6.321, "c": 12.476}, "sites": [["Cd", "4a", 0, 0, 0], ["Zn", "4b", 0, 0, 0.5], ["Te", "8d", 0.2745, 0.25, 0.125]], "relaxed_in": "r²SCAN+rVV10", "starting_structure": "a calculated one from the Materials Project"}, "ground_state": {"method": "r²SCAN+rVV10", "program": "our DFT code", "energy_above_hull_meV_per_atom": 4, "magnetic_order": "none"}, "notes_on_the_results": {"notes": ["VASP then ran HSE06 on three of the defect's structures and on the perfect cell, with the atoms held. Those are the states that were stable in r²SCAN or might become so, and the hybrid hasn't tested any other charge. The valence-band top is the perfect cell's highest level, moved by r²SCAN's step from its k-point to the true top, and the gap of 1.9 eV is HSE06's by our DFT code. These values leave out spin–orbit coupling, which narrows the ground state's gap by 0.26 eV.", "As the Fermi level rises through the gap, the defect's charge goes from 0 to −1. (0/−1) is shallow: no deeper state of its hole was found, and a hydrogen-like model with a calculated band mass of 0.43 free-electron masses binds it by roughly 0.053 eV. No positive state was found to be stable in the gap.", "Counting from the valence-band top, the study from r²SCAN+rVV10's energies, in the same gap, has (0/−1) shallow, about 0.053 eV from the valence-band top by a hydrogen-like model.", "At a charge of −1, it has 2 Zn at 1.96 Å and 2 Cd at 2.23 Å, where Te had 2 Zn at 2.64 Å and 2 Cd at 2.82 Å.", "These further numbers aren't settled. Another state at a charge of 0 isn't counted, since some of the charge is in a band. If it is counted, then by HSE06's own states, at 0 and −1, (0/−1) lies 0.10 eV above the valence-band top. The energy of so spread a hole depends on the cell. At its one k-point, the perfect crystal's highest filled level lies 0.14 eV below the valence-band top, and the hole gains up to 0.09 eV by exchange with itself."]}, "run_times": {"this_property": ["Our DFT code, r²SCAN single point, 2 runs (8 atoms): 7 s (36 k-points) and 10 s (147 k-points) on 4 vCPUs (AMD EPYC).", "Our DFT code, r²SCAN single point with band energies, 3 runs (8 atoms): from 8 s (36 k-points, bands at 3 k-points) to 14 s (36 k-points, bands at 39 k-points) on 4 vCPUs, summing to 34 s.", "Our DFT code, HSE06 single point (8 atoms, 75 k-points): 38 s on 16 vCPUs (AMD EPYC).", "Our DFT code, r²SCAN DFPT Γ-point phonons, permittivity and Born charges with their ground state (8 atoms, 5×5×5 k-mesh, 7×7×7 k-mesh for the density and further k-points of its own for the field's response): 1.8 min on 16 vCPUs (AMD EPYC).", "pydefect, finite-size charge corrections, 8 runs: 2 to 3 s each on 4 vCPUs, summing to 17 s.", "Its runs, timed or not, include those on the perfect crystal, and the semilocal search for the defect's structures."]}}